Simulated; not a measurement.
{"formula": "LaRh2Sn2", "space_group": "I4/mmm", "property": "relaxed structure and formation energy", "method": {"name": "r²SCAN", "program": "dft", "known_error": "On alloys and other crystals with few anions or none in our tests, it missed measured formation enthalpies by 0.05 eV per atom and volumes by 1.5% on average. Its competing phases and elements may have used any of our builds. Put on one zero, their energies agreed within 0.13 meV per atom in nine of ten, but about one magnetic run in fifty ended in another state."}, "notes": ["A learned potential took the relaxation's first steps, and DFT finished it. No distortion of lower symmetry was looked for, except any that an order of spins or orbitals brings, so the crystal may be unstable against one.", "The values with spin–orbit coupling rest on a further run, with no atom moved. All the others leave it out.", "The hull is built from a list of measured and predicted phases of these elements, in the same method. Most of those were relaxed by a learned potential and then loosely by DFT, which in a few left the potential's cell as it was.", "In our tests the cohesive energies of 22 transition metals missed by 0.4 eV per atom on average, and a compound carries its elements' errors in proportion.", "The states at the Fermi level are averaged over about 0.1 eV.", "The formation energy is relative to double hcp La, fcc Rh and grey Sn.", "r²SCAN puts grey tin, the reference for Sn, about 0.1 eV per atom too far below white tin, the metal (against the real difference in Mehl et al., arXiv:2010.07168). So a metal's formation energy can be about 0.1 eV too high for each Sn atom, as our fit to measured intermetallics also finds, with a wide scatter. That changes its energy above the hull only where elemental Sn is a competing phase."], "values": {"formation_energy_eV_per_atom": -0.753, "energy_above_hull_meV_per_atom": 60, "cohesive_energy_eV_per_atom": 5.02, "band_gap_eV": 0.0, "states_at_fermi_level_per_eV_per_atom": 0.61, "unenhanced_sommerfeld_coefficient_mJ_per_K2_per_mol_of_atoms": 1.44, "density_g_per_cm3": 8.73, "volume_Å3_per_atom": 22.16, "magnetic_order": "none", "formation_energy_with_spin_orbit_eV_per_atom": -0.753, "band_gap_with_spin_orbit_eV": 0.0, "states_at_fermi_level_with_spin_orbit_per_eV_per_atom": 0.61, "dimensions_of_bonding": 3, "is_polar": false, "nearest_neighbours_Å": {"Rh–Sn": 2.6, "La–Sn": 3.46}, "neighbours": {"La": "8 Sn at 3.46 Å and 8 Rh at 3.58 Å", "Rh": "4 Sn at 2.60 Å, 4 Rh at 3.14 Å and 4 La at 3.58 Å", "Sn": "4 Rh at 2.60 Å, 1 Sn at 2.92 Å and 4 La at 3.46 Å"}, "lowest_mixture_of_other_formulas": [{"formula": "LaRh3Sn2", "space_group": "P6mm", "share_of_atoms": 0.6, "formation_energy_eV_per_atom": -0.762, "structure_is_by_analogy": true}, {"formula": "LaRhSn2", "space_group": "Cmcm", "share_of_atoms": 0.4, "formation_energy_eV_per_atom": -0.844, "structure_is_from": "the Materials Project"}], "energy_above_that_mixture_meV_per_atom": 42}, "structure": {"cell": {"a": 4.435, "c": 11.266}, "sites": [["La", "2a", 0, 0, 0], ["Rh", "4d", 0, 0.5, 0.25], ["Sn", "4e", 0, 0, 0.3706]], "relaxed_in": "r²SCAN", "before_relaxation": {"source": "a calculated one from the Alexandria database", "space_group": "I4/mmm", "cell": {"a": 4.433, "c": 11.42}, "sites": [["La", "2a", 0, 0, 0], ["Rh", "4d", 0, 0.5, 0.25], ["Sn", "4e", 0, 0, 0.3725]]}}, "notes_on_the_results": {"notes": ["The crystal lies 60 meV per atom above another structure of this formula, one from OQMD in space group P4/nmm. That structure has a formation energy of −0.813 eV per atom and 21.8 Å³ per atom, and is listed with 10 atoms in its primitive cell. On its own mesh of k-points, that structure's gap is zero in r²SCAN.", "The relaxed crystal is itself among the listed phases, one built by analogy with a form of LaRh₂Ge₂.", "No lower state came from starting with parallel or opposed spins. The first, coarse run had moments, which died in the relaxation."]}, "run_times": {"relaxation_and_ground_state": ["The learned potential PET-MAD, first guess at the structure, which DFT may not use (5 atoms): 10 s on 4 vCPUs (Intel Xeon).", "r²SCAN single point, 11 runs: from 5 s (5 atoms, 288 k-points, light settings) to 25 s (10 atoms, 144 k-points, spin-polarised, light settings) on 4 vCPUs (Intel Xeon), summing to 2.2 min.", "r²SCAN relaxation, 2 runs (5 atoms, 400 k-points, spin-polarised, 5 steps): 11 to 19 s each on 16 vCPUs (Intel Xeon).", "r²SCAN single point with band energies (5 atoms, 400 k-points, bands at 184 k-points): 21 s on 4 vCPUs (Intel Xeon).", "r²SCAN single point with density of states (5 atoms, 243 k-points, 1,944-point k-mesh for the density of states): 10 s on 4 vCPUs (Intel Xeon).", "r²SCAN+SOC single point with density of states (5 atoms, 243 k-points, 1,944-point k-mesh for the density of states): 12 s on 16 vCPUs (Intel Xeon).", "Together these used 23 vCPU-minutes."]}}